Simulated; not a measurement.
{"formula": "Y2ScMgN", "space_group": "P4/mmm", "property": "orbital make-up of the electronic states", "method": {"name": "r²SCAN, with Löwdin's projections of the states", "program": "our DFT code", "known_error": "In our tests on 61 crystals, our DFT code and VASP agreed within 0.05 eV on a centre and 1 point on a share nine times in ten, but another choice of orbitals often changes a share by 10 to 60% of itself, and typically moves a centre by 0.1 eV, or by 0.3 for an early metal's d and 0.7 for a metal's p."}, "notes": ["Our DFT code projects the states on free atoms' orbitals, made orthogonal by Löwdin's method, and our own script averages over energy, so counts and shares are approximate.", "A shell's centre is the mean energy of the middle 80% of its filled states, over all its element's atoms, and its marks are the means around their 10% and 90% points. Its count includes its share of the bonds, so a formally empty shell has one too.", "What a shell has below the lowest energy that is counted, as in the 2s bands of N, O and F, is left out, so its count can be short.", "Energies are from the Fermi level, and states are counted down to −12 eV. A shell may have gaps between its marks, so its centre is a mean and needn't be a level. Weight in a distant band can pull a mark far out, and the centre too.", "Densities of states are of both spins, and are converged to about 5%, except beside narrow peaks and in dips. Those at the Fermi level are averaged over about 0.1 eV, so beside a steep edge they take in its tail.", "The rest of the states lies in shells that aren't named, such as most elements' outer s, or in no orbital, as between the atoms. Most metals' empty p shells aren't projected on, so their neighbours' counts and shares take in part of that weight.", "The d shells of Y and Sc are wide enough to take in part of the neighbours' states, so their weight in the filled states and at the Fermi level can be too high."], "structure": {"cell": {"a": 4.956, "c": 4.394}, "sites": [["Y", "2e", 0, 0.5, 0.5], ["Sc", "1a", 0, 0, 0], ["Mg", "1c", 0.5, 0.5, 0], ["N", "1b", 0, 0, 0.5]], "relaxed_in": "r²SCAN", "starting_structure": "a calculated one from the Alexandria database"}, "values": {"filled_shells": {"Y 4d": {"electrons_per_atom": 2.2, "centre_eV": -1.57, "lower_mark_eV": -4.2, "upper_mark_eV": -0.3}, "Sc 3d": {"electrons_per_atom": 1.7, "centre_eV": -1.8, "lower_mark_eV": -4.4, "upper_mark_eV": -0.3}, "N 2p": {"electrons_per_atom": 4.2, "centre_eV": -3.87, "lower_mark_eV": -4.8, "upper_mark_eV": -2.9}}, "states_at_the_fermi_level_per_eV_per_atom": 0.58, "mean_states_per_eV_per_atom_in_ranges_from_the_fermi_level": {"−1.5 to 0 eV": 0.66, "−0.3 to 0 eV": 0.46, "0 to 0.3 eV": 0.68, "0 to 1.5 eV": 0.75}, "shares_at_the_fermi_level_percent": {"Y 4d": 61, "Sc 3d": 26, "N 2p": 1, "the rest": 12}, "states_at_the_fermi_level_per_eV_per_atom_of_its_element": {"Y 4d": 0.88, "Sc 3d": 0.73, "N 2p": 0.026}}, "ground_state": {"method": "r²SCAN", "program": "our DFT code", "energy_above_hull_meV_per_atom": 61, "magnetic_order": "none"}, "notes_on_the_results": {"notes": ["Within 1.5 eV of the Fermi level the density of states, per eV and atom and averaged over about 0.1 eV, is highest (1.37) at +1.45 eV. Within 1.5 eV of the Fermi level it is lowest (0.39) at −0.25 eV."]}, "run_times": {"this_property": ["Our DFT code, r²SCAN single point with density of states (5 atoms, 392 k-points, 2,535-point k-mesh for the density of states): 23 s on 4 vCPUs (AMD EPYC)."]}}